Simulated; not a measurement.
{"formula": "YRuO3", "space_group": "Pnma", "property": "thermal expansion", "method": {"name": "the quasi-harmonic approximation to first order (Grüneisen's relation), by finite displacements in r²SCAN", "program": "The DFT code for the forces and stresses, with our own scripts for the phonons and their sums", "known_error": "In our test of r²SCAN on 31 insulators without moments, mostly simple and all bonded in three dimensions, which left out unsettled results, the mean coefficient near 300 K was typically 9% from the measured one, and nine in ten were within 20%."}, "notes": ["Wavevectors q are in the reciprocal axes of the conventional cell.", "The remaining notes are on the crystal's structure and ground state.", "r²SCAN can choose the wrong magnetic order, or give one to a crystal that really has none."], "caution": "The crystal's structure or ground state is in some doubt; see the notes after the results.", "values": {"mean_linear_expansion_at_300_K_1e-6_per_K": null}, "structure": {"cell": {"a": 5.897, "b": 7.504, "c": 5.167}, "sites": [["Y", "4c", 0.081, 0.25, 0.4677], ["Ru", "4a", 0, 0, 0], ["O", "4c", 0.4403, 0.25, 0.6303], ["O", "8d", 0.1877, 0.5583, 0.6774]], "relaxed_in": "r²SCAN", "starting_structure": "a calculated one from the Materials Cloud three-dimensional crystals database, as copied in the data set Massive Atomic Diversity"}, "ground_state": {"method": "r²SCAN", "program": "dft", "energy_above_hull_meV_per_atom": 76, "magnetic_order": "antiferromagnetic"}, "notes_on_the_results": {"notes": ["The expansion isn't settled, since its modes vary too much over the zone: a set of wavevectors and a finer one give mean linear coefficients of 8.0 and 7.8 × 10⁻⁶/K, and differ by up to 2.0 along an axis. The numbers that follow may be far off, and aren't counted as results. The phonons are frozen waves at 4 special wavevectors, in supercells of up to 40 atoms, with the crystal pulled and pushed by up to 0.8%. As a check, a set that samples the zone more coarsely (one special wavevector, in a supercell of 40 atoms) gives a mean coefficient of 8.0 × 10⁻⁶/K and a mean Grüneisen parameter of 1.65, both at 300 K. Along an axis the two sets' coefficients differ by up to 2.0 × 10⁻⁶/K. Both sets were chosen by the learned potential PET-OMat, which gives 11.3 × 10⁻⁶/K for the mean coefficient at 300 K, on a structure that the potential relaxed and DFT didn't.", "At 300 K the mean linear coefficient is 7.8 × 10⁻⁶/K: −4.1 along a, 13.2 along b and 14.2 along c. The mean coefficient is 3.4 at 100 K, 6.3 at 200 K, 8.5 at 400 K, 9.0 at 500 K, 9.3 at 700 K and 9.6 at 1000 K, and averages 9.1 from 300 to 1000 K. By 1300 K its length along an axis has changed by over 1.7%, beyond which this first-order theory isn't trusted. At face value, and if the crystal stays solid, it gives 9.7 at 1300 K. The modes and the stiffness are kept as at 0 K, so above 300 K a real crystal's coefficient usually rises further than these do.", "At 300 K the coefficient is the mean Grüneisen parameter, 1.60, times the heat capacity, 2.81 J/(K cm³), over three times the bulk modulus, 192.9 GPa by Reuss's bound, all at the volume that zero-point motion gives at 0 K. The first two multiply to the thermal pressure coefficient, by which the pressure rises at fixed volume: 4.50 MPa/K. The full quasi-harmonic approximation, which lets the crystal soften as it swells and here, as a simplification, takes each frequency as a straight line in the strain, gives 8.1 × 10⁻⁶/K, and in insulators tends to overshoot.", "The lowest third of the modes, at 154 cm⁻¹ on average and with 45% of their kinetic energy on Y, have a Grüneisen parameter of 1.84, and add 3.6 × 10⁻⁶/K to the mean coefficient. For the middle third (335 cm⁻¹, 67% on O) those are 1.39 and 2.3, and for the highest (543 cm⁻¹, 94% on O) 1.51 and 1.8. In the coarser set of wavevectors the parameters differ from these by up to 0.07, and the frequencies by up to 2%. No mode at these wavevectors has a negative Grüneisen parameter.", "If the cell were held, the thermal pressure would grow by 3.25 along a, 4.94 along b and 4.38 along c, in MPa/K. The compliances that turn that into strain, at the volume of 0 K, are S₁₁ = 4.64, S₂₂ = 4.51, S₃₃ = 6.29, S₁₂ = −1.52, S₁₃ = −2.67 and S₂₃ = −0.93 per TPa.", "Zero-point motion changes the static crystal's volume by +0.69%, and warming to 300 K by a further +0.40%, which makes 11.56 Å³ per atom. That takes the bulk modulus from the static crystal's 197.4 GPa to 190.2. The heat capacity at 300 K is 19.5 J/(K·mol of atoms) at constant volume, and 19.7 at constant pressure.", "The calculated modes' frequencies follow, in cm⁻¹ at the volume of 0 K, with each one's Grüneisen parameter under an even pressure in brackets. At q = (0, 1/2, 0), which stands for 25.0% of the zone: 2 × 62 (1.72), 2 × 79 (1.37), 2 × 124 (3.15), 2 × 137 (2.55), 2 × 139 (1.69), 2 × 158 (2.27), 2 × 175 (1.43), 2 × 189 (1.59), 2 × 208 (1.20), 2 × 211 (1.04), 2 × 241 (1.65), 2 × 248 (1.26), 2 × 274 (1.86), 2 × 286 (1.36), 2 × 322 (1.44), 2 × 324 (1.67), 2 × 408 (0.91), 2 × 411 (1.07), 2 × 427 (1.15), 2 × 470 (1.34), 2 × 481 (1.09), 2 × 489 (1.18), 2 × 510 (1.43), 2 × 524 (1.49), 2 × 539 (1.39), 2 × 559 (1.63), 2 × 561 (1.46), 2 × 563 (1.57), 2 × 585 (2.06), 2 × 619 (1.74). At q = (1/2, 1/2, 0), which stands for 25.0% of the zone: 4 × 96 (2.77), 4 × 118 (1.77), 4 × 164 (1.35), 4 × 195 (2.14), 4 × 215 (2.16), 4 × 221 (1.31), 4 × 247 (1.26), 4 × 330 (1.40), 4 × 400 (1.04), 4 × 458 (1.04), 4 × 481 (1.31), 4 × 527 (1.20), 4 × 542 (1.61), 4 × 572 (1.65), 4 × 590 (1.98). At q = (0, 1/2, 1/2), which stands for 25.0% of the zone: 2 × 108 (2.28), 2 × 112 (2.22), 2 × 125 (1.29), 2 × 131 (2.75), 2 × 140 (1.20), 2 × 140 (0.95), 2 × 190 (1.59), 2 × 197 (1.47), 2 × 205 (1.46), 2 × 217 (1.96), 2 × 222 (2.37), 2 × 231 (2.21), 2 × 248 (1.85), 2 × 267 (1.24), 2 × 319 (1.47), 2 × 338 (1.24), 2 × 405 (1.02), 2 × 407 (0.88), 2 × 439 (1.29), 2 × 457 (1.30), 2 × 480 (1.36), 2 × 486 (1.01), 2 × 527 (1.29), 2 × 528 (0.89), 2 × 543 (1.73), 2 × 561 (1.46), 2 × 564 (1.77), 2 × 567 (1.72), 2 × 591 (1.92), 2 × 592 (1.93). At q = (1/2, 1/2, 1/2), which stands for 25.0% of the zone: 4 × 106 (2.55), 4 × 122 (1.54), 4 × 153 (0.58), 4 × 175 (1.48), 4 × 205 (2.91), 4 × 221 (2.13), 4 × 250 (1.49), 4 × 355 (1.06), 4 × 397 (1.08), 4 × 447 (1.20), 4 × 491 (1.28), 4 × 522 (1.36), 4 × 546 (1.44), 4 × 567 (1.57), 4 × 593 (1.96).", "In DFT the crystal has no imaginary mode at the wavevectors that were calculated for these numbers, near the volume that zero-point motion gives it. It is stable throughout the zone in the learned potential PET-OMat, on a structure that the potential relaxed and DFT didn't. Left out are defects, melting and other changes of phase, and any anharmonicity beyond the modes' shift with strain. The spins are held in their order of 0 K at every temperature, so the change of volume as that order is lost, as in Invar, is left out too, as is their heat capacity. Heat's excitation of an ion's low-lying d or f levels isn't calculated, so where such levels are unequally filled the axes can be far off.", "A separate calculation of its harmonic spectrum, by frozen waves, found no imaginary mode at its own wavevectors.", "The remaining notes are on the crystal's structure and ground state.", "Without a U, the gap in r²SCAN of a compound with moments on an open d shell can be several times too narrow.", "The ground state leaves out spin–orbit coupling, which is strong on Ru, and can change or remove the moments, and with them the order and any gap."]}, "run_times": {"this_property": ["The learned potential PET-OMat, relaxation, and quasi-harmonic phonons in supercells (20-atom unit cell): 4.1 min on 4 vCPUs (AMD EPYC).", "r²SCAN single point, 282 runs (spin-polarised): from 14 s (20 atoms, 240 k-points) to 4.1 min (40 atoms, 150 k-points) on 16 vCPUs, summing to 12 h.", "Together these used 187 vCPU-hours."]}}